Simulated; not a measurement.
{"formula": "MnWO4", "space_group": "P2/c", "property": "the elastic constants, and the bulk, shear and Young's moduli", "method": {"name": "small strains, starting from the crystal as relaxed in revPBE+D3", "program": "our DFT code", "run_in": "revPBE+D3", "as_run": ["Our DFT code strained the relaxed crystal, in revPBE+D3."], "in_general": "The cell is strained slightly along each independent direction, its atoms are relaxed, and the elastic constants are read from the stresses, in the ground state's own method and magnetic order. The moduli are Hill's means for a dense polycrystal at 0 K. They say how a perfect crystal gives at first, and nothing of when it yields or breaks. Our DFT code, VASP or ABINIT gives the forces and stresses, and our own scripts fit the constants to them. Outside our DFT code they also relax the atoms, and they correct VASP's stress for its cutoff."}, "notes": ["Our DFT code strained the relaxed crystal, in revPBE+D3."], "caution": "Some of these results are doubtful; see the notes after them.", "values": {"bulk_modulus_in_GPa": 125, "shear_modulus_in_GPa": 55, "Young's_modulus_in_GPa": 144}, "structure": {"cell": {"a": 4.753, "b": 5.759, "c": 4.996, "beta": 91.07}, "sites": [["Mn", "2e", 0, 0.1787, 0.25], ["W", "2f", 0.5, 0.679, 0.25], ["O", "4g", 0.2447, 0.1242, 0.5999], ["O", "4g", 0.2831, 0.3947, 0.0602]], "relaxed_in": "revPBE+D3", "starting_structure": "a measured one from the Crystallography Open Database"}, "notes_on_the_results": {"notes": ["Elastic constants in GPa (atoms relaxed under strains of about 1%, x along a and y in the plane of a and b): C₁₁ = 185, C₁₂ = 81.6, C₁₃ = 95.9, C₂₂ = 174, C₂₃ = 89.3, C₃₃ = 258, C₄₄ = 64.9, C₅₅ = 68.2, C₆₆ = 38.1, C₁₅ = 8.4, C₂₅ = −5.1, C₃₅ = 14.2, C₄₆ = −10.1.", "A polycrystal, by Hill's mean: bulk modulus 125 GPa, shear modulus 55.2 GPa, Young's modulus 144 GPa, Poisson's ratio 0.31."], "on_the_method": {"caveats": ["D3's coefficients change steeply with this crystal's size, which may have given it a false cell, energy, modulus or magnetic order."]}}, "run_times": {"this_calculation": ["Our DFT code, revPBE+D3 relaxation in a fixed cell for the elastic constants, 9 runs (24 atoms, 72 k-points, spin-polarised): from 19 s (2 steps) to 98 s (8 steps) on 16 vCPUs, summing to 7.2 min."]}}